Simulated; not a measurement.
{"formula": "CaPtZn2Si", "space_group": "Imm2", "property": "relaxed structure and formation energy", "method": {"name": "r²SCAN", "program": "our DFT code", "known_error": "On alloys and other crystals with few anions or none in our tests, it missed measured formation enthalpies by 0.05 eV per atom and volumes by 1.5% on average. Its competing phases and elements may have used any of our builds. Put on one zero, their energies agreed within 0.13 meV per atom in nine of ten, but about one magnetic run in fifty ended in another state."}, "notes": ["A learned potential took the relaxation's first steps, and DFT finished it. No distortion of lower symmetry was looked for, except any that an order of spins or orbitals brings, so the crystal may be unstable against one.", "The values with spin–orbit coupling rest on a further run, with no atom moved. All the others leave it out. In our tests on six compounds, our DFT code and VASP differed by 0.01 eV per atom on average in the coupling's effect on the formation energy.", "The hull is built from a list of measured and predicted phases of these elements, in the same method. Most of those were relaxed by a learned potential and then loosely by DFT, which in a few left the potential's cell as it was.", "In our tests the cohesive energies of 22 transition metals missed by 0.4 eV per atom on average, and a compound carries its elements' errors in proportion.", "The states at the Fermi level are averaged over about 0.1 eV.", "A label such as Zn1 counts that element's sites, in the structure's order.", "The formation energy is relative to fcc Ca, fcc Pt, hcp Zn and diamond Si.", "Our list of phases has no other structure of this formula, so none was compared."], "structure": {"cell": {"a": 4.098, "b": 4.148, "c": 10.474}, "sites": [["Ca", "2a", 0, 0, 0], ["Pt", "2b", 0, 0.5, 0.239], ["Zn", "2a", 0, 0, 0.3876], ["Zn", "2b", 0, 0.5, 0.7481], ["Si", "2a", 0, 0, 0.6199]], "relaxed_in": "r²SCAN", "before_relaxation": {"source": "a calculated one from the Alexandria database", "space_group": "Imm2", "cell": {"a": 4.069, "b": 4.179, "c": 10.718}, "sites": [["Ca", "2a", 0, 0, 0], ["Pt", "2b", 0, 0.5, 0.2384], ["Zn", "2a", 0, 0, 0.3886], ["Zn", "2b", 0, 0.5, 0.7454], ["Si", "2a", 0, 0, 0.6167]]}}, "values": {"formation_energy_eV_per_atom": -0.594, "energy_above_hull_meV_per_atom": 89, "cohesive_energy_eV_per_atom": 3.67, "band_gap_eV": 0.0, "states_at_fermi_level_per_eV_per_atom": 0.42, "unenhanced_sommerfeld_coefficient_mJ_per_K2_per_mol_of_atoms": 0.98, "density_g_per_cm3": 7.35, "volume_Å3_per_atom": 17.81, "magnetic_order": "none", "formation_energy_with_spin_orbit_eV_per_atom": -0.583, "band_gap_with_spin_orbit_eV": 0.0, "states_at_fermi_level_with_spin_orbit_per_eV_per_atom": 0.42, "dimensions_of_bonding": 3, "is_polar": true, "nearest_neighbours_Å": {"Pt–Si": 2.4, "Zn–Si": 2.43, "Ca–Zn": 3.14}, "neighbours": {"Ca": "8 Zn (4 at 3.14, 2 at 3.31 and 2 at 3.36 Å), 4 Si at 3.17 Å and 4 Pt (2 at 3.25 and 2 at 3.42 Å)", "Pt": "2 Si at 2.40 Å, 6 Zn (2 at 2.59 and 4 at 2.92 Å) and 4 Ca (2 at 3.25 and 2 at 3.42 Å)", "Zn1": "1 Si at 2.43 Å, 2 Zn at 2.52 Å, 2 Pt at 2.59 Å and 4 Ca at 3.14 Å", "Zn2": "2 Si at 2.47 Å, 2 Zn at 2.52 Å, 4 Pt at 2.92 Å and 4 Ca (2 at 3.31 and 2 at 3.36 Å)", "Si": "2 Pt at 2.40 Å, 3 Zn (1 at 2.43 and 2 at 2.47 Å) and 4 Ca at 3.17 Å"}, "lowest_mixture_of_other_formulas": [{"formula": "Ca4Zn51", "space_group": "R-3", "share_of_atoms": 0.41, "formation_energy_eV_per_atom": -0.196, "structure_is_from": "the Materials Project"}, {"formula": "CaPtSi", "space_group": "P2_13", "share_of_atoms": 0.391, "formation_energy_eV_per_atom": -1.071, "structure_is_from": "the Materials Project"}, {"formula": "Ca2Pt4ZnSi3", "space_group": "P-4m2", "share_of_atoms": 0.099, "formation_energy_eV_per_atom": -0.98, "structure_is_from": "Alexandria"}, {"formula": "Ca2Pt3ZnSi4", "space_group": "P-4m2", "share_of_atoms": 0.099, "formation_energy_eV_per_atom": -0.872, "structure_is_from": "Alexandria"}], "energy_above_that_mixture_meV_per_atom": 89}, "notes_on_the_results": {"notes": ["No lower state came from starting with parallel or opposed spins."]}, "run_times": {"relaxation_and_ground_state": ["The learned potential PET-MAD, first guess at the structure, which DFT may not use (5 atoms): 11 s on 4 vCPUs (Intel Xeon).", "Our DFT code, r²SCAN single point, 10 runs: from 8 s (5 atoms, 120 k-points, spin-polarised) to 28 s (10 atoms, 196 k-points, spin-polarised, light settings) on 4 vCPUs (Intel Xeon), summing to 2.8 min.", "Our DFT code, r²SCAN single point, 3 runs (10 atoms, spin-polarised, light settings): from 9 s (216 k-points) to 10 s (240 k-points) on 16 vCPUs (AMD EPYC), summing to 28 s.", "Our DFT code, r²SCAN relaxation (5 atoms, 480 k-points, 6 steps): 23 s on 4 vCPUs (Intel Xeon).", "Our DFT code, r²SCAN relaxation (5 atoms, 960 k-points, 5 steps): 11 s on 16 vCPUs (AMD EPYC).", "Our DFT code, r²SCAN single point with band energies (5 atoms, 480 k-points, bands at 363 k-points): 23 s on 4 vCPUs (Intel Xeon).", "Our DFT code, r²SCAN single point with density of states (5 atoms, 243 k-points, 1,944-point k-mesh for the density of states): 23 s on 4 vCPUs (Intel Xeon).", "Our DFT code, r²SCAN+SOC single point with density of states (5 atoms, 243 k-points, 1,944-point k-mesh for the density of states): 25 s on 16 vCPUs (AMD EPYC).", "Together these used 33 vCPU-minutes."]}}